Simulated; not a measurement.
{"property": "core-level binding energies and their shifts (XPS)", "surface": "bare NiAl(110)", "species": "benzotriazole (benzotriazole), adsorbed whole. 1 of its N is bonded to 1 Ni of the surface; 1 of its N is bonded to 1 Al of the surface.", "structure_from": "r²SCAN+rVV10 in our DFT code relaxed it, after a search with a learned potential. It's the lowest structure found in which the adsorbate stays whole, and its reactions, which may lead lower, weren't searched for. In that functional it lies at -1.17 eV from the clean slab and the free adsorbate.", "series": ["Core levels after adsorption of aromatic rings on bare NiAl(110), changing the ring", "Core levels after adsorption of benzotriazole on bare silicides and aluminides, changing the compound"], "slab": "The slab was cut from the bulk crystal, with 4 atomic layers. The lowest 2 are held at the bulk's places. Here its cell has 32 Ni, 32 Al, 6 C, 3 N and 5 H in all, on 0.92 nm², which makes 1.08 of the added species per nm².", "definition": "A binding energy is the energy that takes one electron out of that atom's core shell, with the other electrons relaxed and the nuclei held, as in the main line of an X-ray photoelectron spectrum (XPS). It counts from the Fermi level. For a shift from a gas, the clean face's work function is added. A shift is this line less the other, so that a positive one is a higher binding energy. Its initial-state part is the change in the depth of the shell's Kohn–Sham level without a hole, and its final-state part is the rest, which is negative where the hole is better screened. Satellites, multiplets and vibrations are left out.", "method": "Plane-wave PAW DFT in VASP 6.6.1, in r²SCAN, RPBE and PBEsol, all on that one structure, with a cutoff of 450 eV, real-space projectors, Gaussian smearing of 0.15 eV, a Γ-centred 3×3 mesh, and the Coulomb kernel cut off across the vacuum. The PAW files are Ni, Al_GW, C, N_GW and H. Each energy is the difference of two self-consistent total energies, with and without the hole (ΔSCF). The hole is spherical and has no spin, and the rest of the core is frozen. The runs have no spin. The electron goes to the Fermi level. Our own classical correction, for a charge and its mirror image with the calculated dipole, takes out the repulsion of the hole's periodic images. Charges are Bader's, from critic2, and count the hole's own. They're only a rough guide to a shift, since a hole makes its atom's basin swell, and the border between two atoms of one element moves easily. So a species' gain of Bader electrons overstates what the hole draws from the slab, most of all where its atom is bonded to the surface. A bond here is a distance within about 0.4 Å of the sum of two covalent radii.", "scale": "The calculation gives only differences, so each functional is made to match one measured line of each element, which no shift depends on: N 1s at 405.52 eV in NH3 gas (as given by Jana and Herbert, 2023); C 1s at 290.84 eV in CH4 gas (as given by Wang and Chong, 2025); Ni 2p3/2 at 852.8 eV from the Fermi level in NiAl (as given by Hsu et al., 1988); Al 2p3/2 at 72.7 eV from the Fermi level in aluminium (as given by Preobrajenski et al., 2021).", "known_errors": "Our lab check was on faces of metals, clean and with atoms or small molecules. r²SCAN missed 19 measured shifts of the substrate's own top atoms by 0.07 eV on average, or 20% of their mean size (RPBE by 0.06 eV and PBEsol by 0.06 eV), and by 0.1 at most, and had the right sign in 15 of the 15 of 0.2 eV or more. It missed 34 binding energies by 0.20 eV on average, or 0.05% (RPBE by 0.26 eV and PBEsol by 0.27 eV), and by 0.7 at most. In a change of those from one species or surface to another it missed by 0.29 eV, or 23% of the changes' mean size. That met our own marks. It had no case like this one, with such a species on this sort of substrate, so these values' errors may be larger. The scale of Al is set in a metallic crystal, and carries over to other materials less well. On such scales r²SCAN's binding energies of gases were off from measurements by -0.1 to +0.1 eV for Sn, -1.2 to -0.3 eV for Ti, -1.1 to -0.3 eV for Cr, +0.3 to +0.4 eV for Fe and +0.2 to +0.9 eV for Co (at most 0.3%), and no other element was tested. A distance between such a line and another element's has that error too, and shifts between like compounds should be surer. On the molecules by which we chose the PAW files, r²SCAN's shifts differed on average from those of all-electron PySCF, whose whole core relaxes, by 0.04 eV for N (1%; 8 molecules; 0.02 eV in the final-state part alone), 0.05 eV for C (1%; 10 molecules; 0.03 eV in the final-state part alone), 0.08 eV for Ni (8%; 3 molecules; 0.23 eV in the final-state part alone) and 0.15 eV for Al (6%; 6 molecules; 0.09 eV in the final-state part alone). In tests on Al, Cu or Ru, a line moved by 0.02 eV on average and 0.07 at most with the holes twice as far apart, at the same coverage (6 holes, in PBEsol); by 0.01 eV on average and 0.02 at most with a finer k-mesh (6 holes, in PBEsol); by 0.04 eV on average and 0.14 at most with a cutoff of 600 eV and exact projectors (6 holes, in r²SCAN). At the top of a tall species the holes' distance moved one by 0.11 eV. No thicker slab of a metal was tested. No shift of a surface species from a free molecule was checked against measurements, and such a one also has the error of the face's vacuum level. The lines are for this coverage, and include the field of the species in the other cells. In three PBEsol tests outside metals, a quarter of the coverage moved a line by 0.14 to 0.37 eV, or 14 to 27% of the species' change to the vacuum level. A line also depends on its structure: bonds 0.02 Å shorter moved one molecule's Hf 4f by 0.22 eV.", "substrate": {"about": "Its own lines are of a hole in a supercell of 128 atoms of the bulk crystal, at the slab's calculated lattice. The scales' crystals have lattices of their own, so even a pure metal's line can differ a little from the one that sets its scale.", "binding_energy_eV": {"Ni 2p3/2": {"r²SCAN": 852.87, "RPBE": 852.87, "PBEsol": 852.87}, "Al 2p3/2": {"r²SCAN": 72.42, "RPBE": 72.48, "PBEsol": 72.46}}, "clean_face's_work_function_eV": {"r²SCAN": 4.83, "RPBE": 4.62, "PBEsol": 4.81}, "work_function_with_the_species_in_r²SCAN_eV": 3.15}, "lines": [{"line": "N 1s", "atom": "N1", "which_is": "N in benzotriazole, bonded to 2 N, and to Ni of the surface", "atoms_like_it_with_itself": 1, "bond_lengths_ang": {"N": [1.33, 1.35], "surface Ni": [1.91]}, "height_over_the_clean_face's_outermost_heavy_atom_ang": 1.8, "binding_energy_eV": {"r²SCAN": 400.23, "RPBE": 400.19, "PBEsol": 400.41}, "shifts": [{"from": "free benzotriazole's N bonded to 2 N", "eV": {"r²SCAN": -1.1, "RPBE": -1.19, "PBEsol": -1.0}, "initial-state_part_in_r²SCAN_eV": 2.78, "final-state_part_in_r²SCAN_eV": -3.88}], "in_r²SCAN": {"bader_charge_without_and_with_the_hole_e": [-0.19, -0.53], "species'_gain_of_bader_electrons_with_the_hole": 1.11, "correction_for_the_hole's_images_already_included_eV": -0.01}}, {"line": "C 1s", "atom": "C2", "which_is": "C in benzotriazole, bonded to N and 2 C", "atoms_like_it_with_itself": 1, "bond_lengths_ang": {"N": [1.37], "C": [1.39, 1.41]}, "height_over_the_clean_face's_outermost_heavy_atom_ang": 3.2, "binding_energy_eV": {"r²SCAN": 285.99, "RPBE": 285.88, "PBEsol": 286.02}, "shifts": [{"from": "free benzotriazole's C bonded to N and 2 C (the one at 291.17 eV in r²SCAN, 1.38, 1.40 and 1.41 Å from its heavy neighbours)", "eV": {"r²SCAN": -0.36, "RPBE": -0.54, "PBEsol": -0.45}, "initial-state_part_in_r²SCAN_eV": 2.07, "final-state_part_in_r²SCAN_eV": -2.43}], "in_r²SCAN": {"bader_charge_without_and_with_the_hole_e": [0.45, -0.82], "species'_gain_of_bader_electrons_with_the_hole": 0.86, "correction_for_the_hole's_images_already_included_eV": -0.01}}, {"line": "C 1s", "atom": "C3", "which_is": "C in benzotriazole, bonded to N and 2 C", "atoms_like_it_with_itself": 1, "bond_lengths_ang": {"N": [1.37], "C": [1.39, 1.41]}, "height_over_the_clean_face's_outermost_heavy_atom_ang": 3.8, "binding_energy_eV": {"r²SCAN": 286.38, "RPBE": 286.27, "PBEsol": 286.41}, "shifts": [{"from": "free benzotriazole's C bonded to N and 2 C (the one at 291.79 eV in r²SCAN, 1.36, 1.39 and 1.41 Å from its heavy neighbours)", "eV": {"r²SCAN": -0.58, "RPBE": -0.75, "PBEsol": -0.65}, "initial-state_part_in_r²SCAN_eV": 1.82, "final-state_part_in_r²SCAN_eV": -2.4}], "in_r²SCAN": {"bader_charge_without_and_with_the_hole_e": [0.27, -0.81], "species'_gain_of_bader_electrons_with_the_hole": 0.88, "correction_for_the_hole's_images_already_included_eV": -0.02}}, {"line": "N 1s", "atom": "N4", "which_is": "N in benzotriazole, bonded to N and C, and to Al of the surface", "atoms_like_it_with_itself": 1, "bond_lengths_ang": {"N": [1.33], "C": [1.37], "surface Al": [2.01]}, "height_over_the_clean_face's_outermost_heavy_atom_ang": 1.9, "binding_energy_eV": {"r²SCAN": 399.53, "RPBE": 399.48, "PBEsol": 399.67}, "shifts": [{"from": "free benzotriazole's N bonded to N and C", "eV": {"r²SCAN": -0.83, "RPBE": -0.94, "PBEsol": -0.78}, "initial-state_part_in_r²SCAN_eV": 2.54, "final-state_part_in_r²SCAN_eV": -3.37}], "in_r²SCAN": {"bader_charge_without_and_with_the_hole_e": [-0.89, -0.97], "species'_gain_of_bader_electrons_with_the_hole": 0.92, "correction_for_the_hole's_images_already_included_eV": 0.0}}, {"line": "N 1s", "atom": "N5", "which_is": "N in benzotriazole, bonded to H, N and C", "atoms_like_it_with_itself": 1, "bond_lengths_ang": {"H": [1.01], "N": [1.35], "C": [1.37]}, "height_over_the_clean_face's_outermost_heavy_atom_ang": 2.9, "binding_energy_eV": {"r²SCAN": 401.07, "RPBE": 401.0, "PBEsol": 401.11}, "shifts": [{"from": "free benzotriazole's N bonded to H, C and N", "eV": {"r²SCAN": -1.02, "RPBE": -1.17, "PBEsol": -1.06}, "initial-state_part_in_r²SCAN_eV": 1.94, "final-state_part_in_r²SCAN_eV": -2.96}], "in_r²SCAN": {"bader_charge_without_and_with_the_hole_e": [-0.86, -1.01], "species'_gain_of_bader_electrons_with_the_hole": 0.93, "correction_for_the_hole's_images_already_included_eV": 0.0}}, {"line": "C 1s", "atom": "C6", "which_is": "C in benzotriazole, bonded to H and 2 C", "atoms_like_it_with_itself": 4, "bond_lengths_ang": {"H": [1.08], "C": [1.38, 1.39]}, "height_over_the_clean_face's_outermost_heavy_atom_ang": 3.8, "binding_energy_eV": {"r²SCAN": 284.53, "RPBE": 284.45, "PBEsol": 284.56}, "shifts": [{"from": "free benzotriazole's C bonded to H and 2 C (the mean of 4 such atoms, at 290.61 eV in r²SCAN, which lie from 290.48 to 290.77)", "eV": {"r²SCAN": -1.26, "RPBE": -1.42, "PBEsol": -1.32}, "initial-state_part_in_r²SCAN_eV": 1.45, "final-state_part_in_r²SCAN_eV": -2.71}], "in_r²SCAN": {"bader_charge_without_and_with_the_hole_e": [0.01, -1.27], "species'_gain_of_bader_electrons_with_the_hole": 0.94, "range_of_the_like_atoms'_initial-state_shifts_from_this_one_eV": [-0.04, 0.22], "correction_for_the_hole's_images_already_included_eV": 0.0}}, {"line": "Ni 2p3/2", "atom": "Ni7", "which_is": "surface Ni bonded to 6 Al and 3 Ni, and to N of the species", "atoms_like_it_with_itself": 1, "bond_lengths_ang": {"Al": [2.43, 2.44, 2.52, 2.52, 2.54, 2.68], "Ni": [2.81, 2.82, 2.9], "species N": [1.91]}, "height_over_the_clean_face's_outermost_heavy_atom_ang": 0.0, "binding_energy_eV": {"r²SCAN": 852.85, "RPBE": 852.83, "PBEsol": 852.84}, "shifts": [{"from": "the substrate's own line", "eV": {"r²SCAN": -0.02, "RPBE": -0.04, "PBEsol": -0.03}, "initial-state_part_in_r²SCAN_eV": 0.15, "final-state_part_in_r²SCAN_eV": -0.17}], "in_r²SCAN": {"bader_charge_without_and_with_the_hole_e": [-1.19, -0.48], "correction_for_the_hole's_images_already_included_eV": 0.0}}, {"line": "Al 2p3/2", "atom": "Al8", "which_is": "surface Al bonded to 6 Ni and 3 Al, and to N of the species", "atoms_like_it_with_itself": 1, "bond_lengths_ang": {"Ni": [2.41, 2.49, 2.55, 2.57, 2.58, 2.68], "Al": [2.81, 2.92, 2.95], "species N": [2.01]}, "height_over_the_clean_face's_outermost_heavy_atom_ang": 0.1, "binding_energy_eV": {"r²SCAN": 72.82, "RPBE": 72.86, "PBEsol": 72.84}, "shifts": [{"from": "the substrate's own line", "eV": {"r²SCAN": 0.4, "RPBE": 0.38, "PBEsol": 0.38}, "initial-state_part_in_r²SCAN_eV": 0.48, "final-state_part_in_r²SCAN_eV": -0.08}], "in_r²SCAN": {"bader_charge_without_and_with_the_hole_e": [1.76, 0.36], "correction_for_the_hole's_images_already_included_eV": 0.0}}], "agreement_of_the_functionals": {"shifts_whose_sign_they_agree_on": 7, "shifts_whose_sign_they_disagree_on": 0, "other_shifts_within_0.1_eV_of_zero_in_one_or_more": 1, "their_mean_span": "0.13 eV, or 19% of the shifts' mean size"}, "clean_face's_top_atoms'_binding_energies_in_r²SCAN_eV": ["Al bonded to 6 Ni and 4 Al, 0.0 Å deep: 72.25", "Ni bonded to 6 Al and 4 Ni, 0.2 Å deep: 852.50", "Al bonded to 8 Ni and 6 Al, 2.1 Å deep: 72.27", "Ni bonded to 8 Al and 6 Ni, 2.1 Å deep: 852.83"], "structure": {"about": "In Å, with z along the outward normal. The atoms with lines are numbered, and the rest of the species and the slab's nearest atoms follow.", "cell_ang": [[11.43, 0.0, 0.0], [-5.715, 8.082, 0.0], [0.0, 0.0, 23.0]], "atoms": ["N1 0.00 0.00 0.00", "C2 0.58 -1.62 1.37", "C3 -0.44 -0.87 2.01", "N4 0.81 -1.04 0.16", "N5 -0.74 0.12 1.12", "C6 1.14 -2.74 1.98", "Ni7 -0.29 0.56 -1.80", "Al8 1.33 -1.57 -1.71", "C 0.65 -3.08 3.23", "C -0.36 -2.33 3.86", "C -0.93 -1.21 3.26", "H 1.05 -3.94 3.74", "H -0.71 -2.64 4.83", "H -1.71 -0.65 3.74", "H -1.51 0.77 1.09", "H 1.91 -3.31 1.47", "Ni 2.68 -3.55 -1.98", "Al -1.68 2.56 -1.79", "Al -1.62 0.50 -3.85", "Ni -0.20 -3.53 -1.99", "Al 1.22 0.50 -3.81", "Al 1.28 2.53 -1.82", "Al -1.70 -1.55 -1.89", "Ni 2.68 -1.51 -3.87", "Ni 2.79 0.51 -2.01", "Ni -0.16 -1.51 -3.82", "Ni -3.10 0.50 -1.96", "Al 4.13 -1.54 -1.77", "Ni -0.20 2.50 -3.85", "Al 1.25 -3.54 -3.87"]}, "run_times": ["the ground state of a slab in VASP, in PBEsol and then RPBE and then r²SCAN (78 atoms): 1,421 s on 16 vCPUs (AMD EPYC).", "a core hole of a slab in VASP, in PBEsol and then RPBE and then r²SCAN, 8 runs (78 atoms): 912 to 1,565 s each on 16 vCPUs (AMD EPYC, Intel Xeon)."]}